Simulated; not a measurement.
{"material": "amorphous AlBO₃ on GaN", "family": "amorphous insulators on GaN and silicon carbide", "design": {"channel": "GaN", "host": "Al", "guest": "B", "share": 0.5, "nitrogen": 0}, "what": "one periodic stack of amorphous AlBO₃ and GaN(0001), with two interfaces", "formula": "Al27Ga120B27H18N120O90", "method": "Quenched from the melt with the learned potential PET-MAD, and partly relaxed in r²SCAN with the channel's inner planes held. The barriers use this stack's line-up, HSE06 edges for the channel, and dielectric-dependent PBE0 edges for the vibrating glass. The channel is two mirrored halves, whose backs are capped with hydrogen and face each other across a gap.", "check_against_measurements": {"summary": "Barriers for holes were compared with 18 photoemission values from three groups, mostly of simple oxides on GaN. A change of insulator within one group's values was 0.63 eV off, against 1.03 eV for predicting no change, but among the metal oxides alone it was hardly better than predicting no change. Barriers for electrons failed the same check (1.6 eV off, no better than no change), and oxynitrides, the interface's own dipole and the other properties are unchecked.", "properties": {"barrier for holes": {"bar": "missed, with an error in a change of 0.63 eV, where 0.5 was allowed and predicting no change gives 1.03", "least_change_taken_as_resolved": "0.65 eV"}}, "failed": {"barrier for electrons": "an error in a change of 1.63 eV, against a bar of 0.50 and 1.60 for predicting no change"}}, "known_limit": "Against 12 measured cases on GaN and SiC, ten of this method's conduction edges were within about 0.8 eV, as often high as low. MgO's was about 3 eV too low, and that of an oxide of Al and Ti 1.5 eV too high. So a change in the barrier for electrons between insulators was no better than predicting none.", "caveats": ["By our own rule, a cell is partly crystallised if its cations' strongest Bragg peak is over half a perfect crystal's. Glassy ones have 0.15 to 0.4 of it, and some lie between.", "The hybrid's gaps of these glasses can miss those of real films by about 2 eV either way. Silica's is 9.9 eV against a measured 8.9 (Afanas'ev and Stesmans, 2000), and MgO's barriers on GaN are 2.3 eV for holes and 0.1 for electrons, against a measured 1.2 and 2.8 (Supardan and colleagues, 2019)."], "against_photoemission": "This very pair wasn't compared. In the check's Al₂O₃ on GaN, the insulator's conduction edge over the channel's valence edge is 0.13 eV above the median of 3 series of measurements (whose values span 0.8 eV), and the barrier for holes is within 0.1 eV of the median of 2 series of measurements (whose values span 0.8 eV). In the check's Al₀.₆₄Ti₀.₃₆O₁.₆₈ on GaN, the insulator's conduction edge over the channel's valence edge is 1.55 eV above one group's measured value, and the barrier for holes is 0.66 eV above one group's measured value. This design may miss by another amount.", "quench_ps": 13.8, "partly_crystallised": false, "strongest_bragg_peak_of_the_cations": 0.132, "barriers_ev": {"electrons": 3.585, "holes": 1.741}, "r2scan_gap_at_one_k_point_ev": 1.454, "largest_force_left_ev_angstrom": 0.528, "structure_from_learned_potential": {"lattice_angstrom": [[9.567, 5.524, 0.0], [-9.567, 5.524, 0.0], [0.0, 0.0, 46.774]], "sites_fractional": [["Ga", 0.0011, 0.4989, 0.5965], ["Ga", 0.1713, 0.8365, 0.596], ["Ga", 0.0044, 0.0022, 0.5981], ["Ga", 0.1665, 0.3344, 0.5996], ["Ga", 0.3326, 0.6699, 0.5985], ["Ga", 0.3402, 0.1643, 0.5993], ["Ga", 0.5004, 0.4972, 0.597], ["Ga", 0.6604, 0.822, 0.6035], ["Ga", 0.5054, 0.0007, 0.5989], ["Ga", 0.668, 0.3334, 0.5976], ["Ga", 0.8358, 0.6806, 0.6008], ["Ga", 0.8376, 0.174, 0.6007], ["N", 0.166, 0.6671, 0.5843], ["N", 0.3387, 0.0008, 0.5844], ["N", 0.1731, 0.1693, 0.5869], ["N", 0.3344, 0.5012, 0.5868], ["N", 0.504, 0.8334, 0.5858], ["N", 0.4997, 0.3307, 0.5849], ["N", 0.6647, 0.6646, 0.5853], ["N", 0.8305, 0.9988, 0.5893], ["N", 0.6726, 0.1714, 0.5852], ["N", 0.8339, 0.5075, 0.5879], ["N", 0.0022, 0.8352, 0.5847], ["N", 0.0027, 0.3343, 0.5835], ["Ga", 0.167, 0.6667, 0.5432], ["Ga", 0.3347, 0.0006, 0.5434], ["Ga", 0.1679, 0.1674, 0.5445], ["Ga", 0.3329, 0.5001, 0.5444], ["Ga", 0.5014, 0.8336, 0.5445], ["Ga", 0.4995, 0.3324, 0.5435], ["Ga", 0.6669, 0.6677, 0.5441], ["Ga", 0.8315, 0.9996, 0.5456], ["Ga", 0.6679, 0.167, 0.544], ["Ga", 0.8333, 0.5017, 0.5446], ["Ga", 0.9996, 0.8329, 0.5435], ["Ga", 0.9999, 0.3326, 0.5432], ["N", 0.0, 0.5, 0.5306], ["N", 0.1667, 0.8333, 0.5306], ["N", 0.0, 0.0, 0.5306], ["N", 0.1667, 0.3333, 0.5306], ["N", 0.3333, 0.6667, 0.5306], ["N", 0.3333, 0.1667, 0.5306], ["N", 0.5, 0.5, 0.5306], ["N", 0.6667, 0.8333, 0.5306], ["N", 0.5, 0.0, 0.5306], ["N", 0.6667, 0.3333, 0.5306], ["N", 0.8333, 0.6667, 0.5306], ["N", 0.8333, 0.1667, 0.5306], ["Ga", 0.0, 0.5, 0.4888], ["Ga", 0.1667, 0.8333, 0.4888], ["Ga", 0.0, 0.0, 0.4888], ["Ga", 0.1667, 0.3333, 0.4888], ["Ga", 0.3333, 0.6667, 0.4888], ["Ga", 0.3333, 0.1667, 0.4888], ["Ga", 0.5, 0.5, 0.4888], ["Ga", 0.6667, 0.8333, 0.4888], ["Ga", 0.5, 0.0, 0.4888], ["Ga", 0.6667, 0.3333, 0.4888], ["Ga", 0.8333, 0.6667, 0.4888], ["Ga", 0.8333, 0.1667, 0.4888], ["N", 0.1667, 0.6667, 0.4751], ["N", 0.3333, 1.0, 0.4751], ["N", 0.1667, 0.1667, 0.4751], ["N", 0.3333, 0.5, 0.4751], ["N", 0.5, 0.8333, 0.4751], ["N", 0.5, 0.3333, 0.4751], ["N", 0.6667, 0.6667, 0.4751], ["N", 0.8333, 1.0, 0.4751], ["N", 0.6667, 0.1667, 0.4751], ["N", 0.8333, 0.5, 0.4751], ["N", 0.0, 0.8333, 0.4751], ["N", 1.0, 0.3333, 0.4751], ["Ga", 0.1667, 0.6667, 0.4333], ["Ga", 0.3333, 1.0, 0.4333], ["Ga", 0.1667, 0.1667, 0.4333], ["Ga", 0.3333, 0.5, 0.4333], ["Ga", 0.5, 0.8333, 0.4333], ["Ga", 0.5, 0.3333, 0.4333], ["Ga", 0.6667, 0.6667, 0.4333], ["Ga", 0.8333, 1.0, 0.4333], ["Ga", 0.6667, 0.1667, 0.4333], ["Ga", 0.8333, 0.5, 0.4333], ["Ga", 0.0, 0.8333, 0.4333], ["Ga", 1.0, 0.3333, 0.4333], ["N", 0.0, 0.5, 0.4196], ["N", 0.1667, 0.8333, 0.4196], ["N", 0.0, 0.0, 0.4196], ["N", 0.1667, 0.3333, 0.4196], ["N", 0.3333, 0.6667, 0.4196], ["N", 0.3333, 0.1667, 0.4196], ["N", 0.5, 0.5, 0.4196], ["N", 0.6667, 0.8333, 0.4196], ["N", 0.5, 0.0, 0.4196], ["N", 0.6667, 0.3333, 0.4196], ["N", 0.8333, 0.6667, 0.4196], ["N", 0.8333, 0.1667, 0.4196], ["Ga", 0.0, 0.5, 0.3778], ["Ga", 0.1667, 0.8333, 0.3778], ["Ga", 0.0, 0.0, 0.3778], ["Ga", 0.1667, 0.3333, 0.3778], ["Ga", 0.3333, 0.6667, 0.3778], ["Ga", 0.3333, 0.1667, 0.3778], ["Ga", 0.5, 0.5, 0.3778], ["Ga", 0.6667, 0.8333, 0.3778], ["Ga", 0.5, 0.0, 0.3778], ["Ga", 0.6667, 0.3333, 0.3778], ["Ga", 0.8333, 0.6667, 0.3778], ["Ga", 0.8333, 0.1667, 0.3778], ["N", 0.1667, 0.6667, 0.3641], ["N", 0.3333, 1.0, 0.3641], ["N", 0.1667, 0.1667, 0.3641], ["N", 0.3333, 0.5, 0.3641], ["N", 0.5, 0.8333, 0.3641], ["N", 0.5, 0.3333, 0.3641], ["N", 0.6667, 0.6667, 0.3641], ["N", 0.8333, 1.0, 0.3641], ["N", 0.6667, 0.1667, 0.3641], ["N", 0.8333, 0.5, 0.3641], ["N", 0.0, 0.8333, 0.3641], ["N", 1.0, 0.3333, 0.3641], ["H", 0.3333, 1.0, 0.3423], ["H", 0.1667, 0.1667, 0.3423], ["H", 0.3333, 0.5, 0.3423], ["H", 0.5, 0.8333, 0.3423], ["H", 0.6667, 0.6667, 0.3423], ["H", 0.6667, 0.1667, 0.3423], ["H", 0.8333, 0.5, 0.3423], ["H", 0.0, 0.8333, 0.3423], ["H", 1.0, 0.3333, 0.3423], ["Ga", 0.9973, 0.5072, 0.9985], ["Ga", 0.1674, 0.8378, 0.0017], ["Ga", 0.9906, 0.0023, 0.9991], ["Ga", 0.1641, 0.3351, 0.999], ["Ga", 0.3312, 0.6668, 0.9977], ["Ga", 0.3274, 0.1647, 1.0], ["Ga", 0.4976, 0.5028, 0.9978], ["Ga", 0.6634, 0.8337, 0.0073], ["Ga", 0.493, 0.0053, 0.0015], ["Ga", 0.6716, 0.3333, 0.9983], ["Ga", 0.8302, 0.666, 0.9995], ["Ga", 0.8231, 0.1687, 0.9994], ["N", 0.1665, 0.6697, 0.0142], ["N", 0.3285, 0.0033, 0.0159], ["N", 0.1609, 0.1667, 0.0131], ["N", 0.3303, 0.5005, 0.013], ["N", 0.4962, 0.836, 0.013], ["N", 0.4996, 0.3342, 0.0108], ["N", 0.6638, 0.6667, 0.0143], ["N", 0.8281, 0.0032, 0.0155], ["N", 0.6607, 0.1643, 0.0155], ["N", 0.8316, 0.5021, 0.0141], ["N", 0.9969, 0.8367, 0.0121], ["N", 0.9953, 0.3352, 0.0112], ["Ga", 0.1666, 0.6666, 0.0552], ["Ga", 0.3327, 0.0006, 0.0565], ["Ga", 0.1661, 0.1667, 0.055], ["Ga", 0.3331, 0.5003, 0.0547], ["Ga", 0.4974, 0.8334, 0.0558], ["Ga", 0.5008, 0.3335, 0.0541], ["Ga", 0.6665, 0.6648, 0.0561], ["Ga", 0.8343, 0.002, 0.0566], ["Ga", 0.6664, 0.1666, 0.056], ["Ga", 0.8334, 0.4997, 0.0552], ["Ga", 0.9995, 0.8337, 0.0548], ["Ga", 0.9995, 0.334, 0.0544], ["N", 0.0, 0.5, 0.0692], ["N", 0.1667, 0.8333, 0.0692], ["N", 0.0, 0.0, 0.0692], ["N", 0.1667, 0.3333, 0.0692], ["N", 0.3333, 0.6667, 0.0692], ["N", 0.3333, 0.1667, 0.0692], ["N", 0.5, 0.5, 0.0692], ["N", 0.6667, 0.8333, 0.0692], ["N", 0.5, 0.0, 0.0692], ["N", 0.6667, 0.3333, 0.0692], ["N", 0.8333, 0.6667, 0.0692], ["N", 0.8333, 0.1667, 0.0692], ["Ga", 0.0, 0.5, 0.1111], ["Ga", 0.1667, 0.8333, 0.1111], ["Ga", 0.0, 0.0, 0.1111], ["Ga", 0.1667, 0.3333, 0.1111], ["Ga", 0.3333, 0.6667, 0.1111], ["Ga", 0.3333, 0.1667, 0.1111], ["Ga", 0.5, 0.5, 0.1111], ["Ga", 0.6667, 0.8333, 0.1111], ["Ga", 0.5, 0.0, 0.1111], ["Ga", 0.6667, 0.3333, 0.1111], ["Ga", 0.8333, 0.6667, 0.1111], ["Ga", 0.8333, 0.1667, 0.1111], ["N", 0.1667, 0.6667, 0.1247], ["N", 0.3333, 1.0, 0.1247], ["N", 0.1667, 0.1667, 0.1247], ["N", 0.3333, 0.5, 0.1247], ["N", 0.5, 0.8333, 0.1247], ["N", 0.5, 0.3333, 0.1247], ["N", 0.6667, 0.6667, 0.1247], ["N", 0.8333, 1.0, 0.1247], ["N", 0.6667, 0.1667, 0.1247], ["N", 0.8333, 0.5, 0.1247], ["N", 0.0, 0.8333, 0.1247], ["N", 1.0, 0.3333, 0.1247], ["Ga", 0.1667, 0.6667, 0.1666], ["Ga", 0.3333, 1.0, 0.1666], ["Ga", 0.1667, 0.1667, 0.1666], ["Ga", 0.3333, 0.5, 0.1666], ["Ga", 0.5, 0.8333, 0.1666], ["Ga", 0.5, 0.3333, 0.1666], ["Ga", 0.6667, 0.6667, 0.1666], ["Ga", 0.8333, 1.0, 0.1666], ["Ga", 0.6667, 0.1667, 0.1666], ["Ga", 0.8333, 0.5, 0.1666], ["Ga", 0.0, 0.8333, 0.1666], ["Ga", 1.0, 0.3333, 0.1666], ["N", 0.0, 0.5, 0.1803], ["N", 0.1667, 0.8333, 0.1803], ["N", 0.0, 0.0, 0.1803], ["N", 0.1667, 0.3333, 0.1803], ["N", 0.3333, 0.6667, 0.1803], ["N", 0.3333, 0.1667, 0.1803], ["N", 0.5, 0.5, 0.1803], ["N", 0.6667, 0.8333, 0.1803], ["N", 0.5, 0.0, 0.1803], ["N", 0.6667, 0.3333, 0.1803], ["N", 0.8333, 0.6667, 0.1803], ["N", 0.8333, 0.1667, 0.1803], ["Ga", 0.0, 0.5, 0.2221], ["Ga", 0.1667, 0.8333, 0.2221], ["Ga", 0.0, 0.0, 0.2221], ["Ga", 0.1667, 0.3333, 0.2221], ["Ga", 0.3333, 0.6667, 0.2221], ["Ga", 0.3333, 0.1667, 0.2221], ["Ga", 0.5, 0.5, 0.2221], ["Ga", 0.6667, 0.8333, 0.2221], ["Ga", 0.5, 0.0, 0.2221], ["Ga", 0.6667, 0.3333, 0.2221], ["Ga", 0.8333, 0.6667, 0.2221], ["Ga", 0.8333, 0.1667, 0.2221], ["N", 0.1667, 0.6667, 0.2358], ["N", 0.3333, 1.0, 0.2358], ["N", 0.1667, 0.1667, 0.2358], ["N", 0.3333, 0.5, 0.2358], ["N", 0.5, 0.8333, 0.2358], ["N", 0.5, 0.3333, 0.2358], ["N", 0.6667, 0.6667, 0.2358], ["N", 0.8333, 1.0, 0.2358], ["N", 0.6667, 0.1667, 0.2358], ["N", 0.8333, 0.5, 0.2358], ["N", 0.0, 0.8333, 0.2358], ["N", 1.0, 0.3333, 0.2358], ["H", 0.3333, 1.0, 0.2576], ["H", 0.1667, 0.1667, 0.2576], ["H", 0.3333, 0.5, 0.2576], ["H", 0.5, 0.8333, 0.2576], ["H", 0.6667, 0.6667, 0.2576], ["H", 0.6667, 0.1667, 0.2576], ["H", 0.8333, 0.5, 0.2576], ["H", 0.0, 0.8333, 0.2576], ["H", 1.0, 0.3333, 0.2576], ["O", 0.7199, 0.8879, 0.9357], ["O", 0.6557, 0.2307, 0.9094], ["O", 0.2062, 0.9968, 0.6905], ["Al", 0.7256, 0.0957, 0.8338], ["Al", 0.1953, 0.9942, 0.6529], ["O", 0.4056, 0.362, 0.9271], ["B", 0.787, 0.8685, 0.6974], ["O", 0.4424, 0.7795, 0.6804], ["O", 0.8813, 0.2508, 0.6368], ["B", 0.0589, 0.2757, 0.8418], ["O", 0.1687, 0.8379, 0.6355], ["O", 0.63, 0.3289, 0.6383], ["O", 0.885, 0.6069, 0.703], ["O", 0.2562, 0.2365, 0.6881], ["O", 0.5093, 0.5509, 0.9608], ["O", 0.1577, 0.2622, 0.8259], ["O", 0.4112, 0.0708, 0.8759], ["Al", 0.8851, 0.1528, 0.7212], ["Al", 0.4412, 0.9428, 0.7483], ["B", 0.4767, 0.9651, 0.7959], ["B", 0.0759, 0.2888, 0.9373], ["B", 0.436, 0.7493, 0.6529], ["O", 0.6942, 0.5269, 0.6702], ["O", 0.5827, 0.7198, 0.7517], ["O", 0.8012, 0.9689, 0.7145], ["O", 0.6724, 0.383, 0.8584], ["Al", 0.2432, 0.3859, 0.7017], ["O", 0.0097, 0.1956, 0.8647], ["B", 0.7238, 0.8169, 0.7591], ["Al", 0.7501, 0.3931, 0.8917], ["B", 0.3053, 0.446, 0.7626], ["B", 0.8284, 0.6343, 0.9348], ["O", 0.9323, 0.4564, 0.8856], ["B", 0.5895, 0.3704, 0.7415], ["O", 0.3124, 0.8228, 0.7264], ["B", 0.6797, 0.3323, 0.8331], ["B", 0.3258, 0.062, 0.8973], ["O", 0.5558, 0.1649, 0.6902], ["O", 0.7972, 0.6364, 0.9621], ["B", 0.6202, 0.4405, 0.648], ["B", 0.537, 0.6279, 0.8405], ["O", 0.7714, 0.0918, 0.9617], ["O", 0.734, 0.3049, 0.9647], ["B", 0.925, 0.3969, 0.8258], ["B", 0.9384, 0.6078, 0.7951], ["Al", 0.9959, 0.8527, 0.771], ["O", 0.2332, 0.1146, 0.8985], ["B", 0.9078, 0.8842, 0.65], ["O", 0.353, 0.1312, 0.639], ["O", 0.3362, 0.999, 0.9219], ["O", 0.5379, 0.7718, 0.9021], ["O", 0.8962, 0.5753, 0.7682], ["Al", 0.1979, 0.7095, 0.9473], ["O", 0.0795, 0.8245, 0.7438], ["O", 0.3698, 0.5367, 0.7852], ["Al", 0.8094, 0.5384, 0.7361], ["B", 0.8115, 0.9938, 0.9531], ["O", 0.807, 0.7869, 0.632], ["O", 0.0701, 0.2534, 0.7197], ["O", 0.5762, 0.58, 0.9119], ["B", 0.017, 0.3543, 0.6396], ["B", 0.2177, 0.1242, 0.7046], ["O", 0.9136, 0.1345, 0.7598], ["O", 0.8268, 0.7893, 0.7561], ["O", 0.4681, 0.2839, 0.7539], ["O", 0.6101, 0.3134, 0.8088], ["O", 0.7246, 0.9205, 0.7755], ["O", 0.0907, 0.1994, 0.9183], ["O", 0.0312, 0.5728, 0.9614], ["Al", 0.161, 0.108, 0.8137], ["Al", 0.5334, 0.5917, 0.7223], ["O", 0.9604, 0.7323, 0.8721], ["O", 0.5367, 0.0257, 0.6363], ["O", 0.9401, 0.5183, 0.815], ["O", 0.7846, 0.2077, 0.7036], ["O", 0.4468, 0.8439, 0.7799], ["Al", 0.0954, 0.1679, 0.7527], ["O", 0.4743, 0.0573, 0.9639], ["O", 0.9968, 0.3449, 0.9332], ["Al", 0.0641, 0.1003, 0.8862], ["O", 0.9223, 0.6301, 0.6522], ["O", 0.5891, 0.0603, 0.732], ["O", 0.0654, 0.0319, 0.7818], ["O", 0.5642, 0.0209, 0.8166], ["O", 0.316, 0.7028, 0.6367], ["O", 0.9887, 0.749, 0.8036], ["O", 0.9301, 0.9994, 0.9622], ["Al", 0.4671, 0.2156, 0.7874], ["O", 0.2213, 0.8689, 0.9625], ["O", 0.1562, 0.7203, 0.8487], ["B", 0.6454, 0.1508, 0.7091], ["Al", 0.1024, 0.6673, 0.6522], ["B", 0.5735, 0.6732, 0.8937], ["Al", 0.2508, 0.215, 0.9342], ["Al", 0.6476, 0.1496, 0.9444], ["O", 0.5503, 0.7391, 0.6402], ["O", 0.1828, 0.102, 0.7319], ["O", 0.9392, 0.9284, 0.8852], ["O", 0.1692, 0.3076, 0.9597], ["O", 0.3499, 0.4786, 0.7355], ["O", 0.0371, 0.9843, 0.6379], ["O", 0.3303, 0.6865, 0.9596], ["O", 0.1286, 0.334, 0.6377], ["B", 0.8426, 0.5891, 0.6761], ["Al", 0.0584, 0.635, 0.8784], ["O", 0.6802, 0.0581, 0.8679], ["O", 0.2022, 0.5163, 0.6944], ["O", 0.5787, 0.7213, 0.8182], ["O", 0.337, 0.2303, 0.805], ["O", 0.6286, 0.5116, 0.7341], ["B", 0.8319, 0.0534, 0.7825], ["Al", 0.0709, 0.8102, 0.84], ["O", 0.5389, 0.4895, 0.6361], ["O", 0.0346, 0.3788, 0.831], ["O", 0.1282, 0.9851, 0.8385], ["O", 0.2856, 0.1147, 0.9604], ["O", 0.8129, 0.5113, 0.9221], ["Al", 0.5627, 0.0706, 0.8891], ["Al", 0.5794, 0.6257, 0.6657], ["B", 0.9252, 0.805, 0.8921], ["O", 0.446, 0.5185, 0.6888], ["O", 0.7012, 0.3542, 0.7375], ["Al", 0.1683, 0.8464, 0.7138], ["O", 0.8952, 0.899, 0.6778], ["O", 0.6734, 0.7338, 0.6964], ["O", 0.6078, 0.6758, 0.8657], ["O", 0.4207, 0.0345, 0.7799], ["Al", 0.9704, 0.4863, 0.9267], ["O", 0.1573, 0.731, 0.686], ["Al", 0.504, 0.7197, 0.7864], ["B", 0.3294, 0.0099, 0.9517], ["B", 0.493, 0.4961, 0.9344], ["O", 0.2068, 0.321, 0.7722], ["Al", 0.3241, 0.3867, 0.8114], ["O", 0.4321, 0.493, 0.8379], ["Al", 0.5206, 0.1505, 0.6549], ["B", 0.6095, 0.8798, 0.9203], ["O", 0.7885, 0.2891, 0.8307], ["O", 0.0438, 0.4963, 0.6359], ["Al", 0.2847, 0.692, 0.6995], ["O", 0.8467, 0.0987, 0.8093], ["O", 0.5788, 0.9857, 0.9212], ["O", 0.8848, 0.7535, 0.9189], ["O", 0.125, 0.6533, 0.9131]]}, "structure_after_r2scan": {"lattice_angstrom": [[9.567, 5.524, 0.0], [-9.567, 5.524, 0.0], [0.0, 0.0, 46.774]], "sites_fractional": [["Ga", 0.0024, 0.5009, 0.5967], ["Ga", 0.1757, 0.8434, 0.5976], ["Ga", 0.0062, 0.0036, 0.5993], ["Ga", 0.17, 0.3365, 0.5994], ["Ga", 0.3348, 0.6717, 0.5975], ["Ga", 0.3424, 0.1646, 0.6009], ["Ga", 0.5111, 0.5019, 0.5999], ["Ga", 0.6644, 0.8245, 0.6023], ["Ga", 0.5081, 0.0012, 0.5992], ["Ga", 0.6701, 0.3342, 0.5993], ["Ga", 0.8385, 0.6848, 0.6012], ["Ga", 0.8404, 0.1767, 0.6012], ["N", 0.1673, 0.6711, 0.5847], ["N", 0.3427, 0.0042, 0.5847], ["N", 0.1754, 0.17, 0.5875], ["N", 0.3416, 0.5033, 0.5877], ["N", 0.5062, 0.835, 0.5854], ["N", 0.5023, 0.3333, 0.5865], ["N", 0.6684, 0.6664, 0.5852], ["N", 0.8341, 0.0025, 0.5891], ["N", 0.6752, 0.1737, 0.5856], ["N", 0.8349, 0.5091, 0.5885], ["N", 0.0056, 0.8387, 0.5852], ["N", 0.0057, 0.3371, 0.5835], ["Ga", 0.1668, 0.6676, 0.5434], ["Ga", 0.335, 0.0009, 0.5438], ["Ga", 0.1683, 0.1672, 0.5448], ["Ga", 0.3345, 0.5001, 0.5448], ["Ga", 0.5018, 0.8344, 0.5442], ["Ga", 0.4996, 0.3329, 0.5444], ["Ga", 0.6668, 0.6672, 0.5441], ["Ga", 0.8325, 0.0004, 0.5456], ["Ga", 0.6682, 0.1675, 0.5443], ["Ga", 0.833, 0.5018, 0.5449], ["Ga", 0.0002, 0.8334, 0.5439], ["Ga", 0.0001, 0.3328, 0.5433], ["N", 0.0, 0.5, 0.5306], ["N", 0.1667, 0.8333, 0.5306], ["N", 0.0, 0.0, 0.5306], ["N", 0.1667, 0.3333, 0.5306], ["N", 0.3333, 0.6667, 0.5306], ["N", 0.3333, 0.1667, 0.5306], ["N", 0.5, 0.5, 0.5306], ["N", 0.6667, 0.8333, 0.5306], ["N", 0.5, 0.0, 0.5306], ["N", 0.6667, 0.3333, 0.5306], ["N", 0.8333, 0.6667, 0.5306], ["N", 0.8333, 0.1667, 0.5306], ["Ga", 0.0, 0.5, 0.4888], ["Ga", 0.1667, 0.8333, 0.4888], ["Ga", 0.0, 0.0, 0.4888], ["Ga", 0.1667, 0.3333, 0.4888], ["Ga", 0.3333, 0.6667, 0.4888], ["Ga", 0.3333, 0.1667, 0.4888], ["Ga", 0.5, 0.5, 0.4888], ["Ga", 0.6667, 0.8333, 0.4888], ["Ga", 0.5, 0.0, 0.4888], ["Ga", 0.6667, 0.3333, 0.4888], ["Ga", 0.8333, 0.6667, 0.4888], ["Ga", 0.8333, 0.1667, 0.4888], ["N", 0.1667, 0.6667, 0.4751], ["N", 0.3333, 1.0, 0.4751], ["N", 0.1667, 0.1667, 0.4751], ["N", 0.3333, 0.5, 0.4751], ["N", 0.5, 0.8333, 0.4751], ["N", 0.5, 0.3333, 0.4751], ["N", 0.6667, 0.6667, 0.4751], ["N", 0.8333, 1.0, 0.4751], ["N", 0.6667, 0.1667, 0.4751], ["N", 0.8333, 0.5, 0.4751], ["N", 0.0, 0.8333, 0.4751], ["N", 1.0, 0.3333, 0.4751], ["Ga", 0.1667, 0.6667, 0.4333], ["Ga", 0.3333, 1.0, 0.4333], ["Ga", 0.1667, 0.1667, 0.4333], ["Ga", 0.3333, 0.5, 0.4333], ["Ga", 0.5, 0.8333, 0.4333], ["Ga", 0.5, 0.3333, 0.4333], ["Ga", 0.6667, 0.6667, 0.4333], ["Ga", 0.8333, 1.0, 0.4333], ["Ga", 0.6667, 0.1667, 0.4333], ["Ga", 0.8333, 0.5, 0.4333], ["Ga", 0.0, 0.8333, 0.4333], ["Ga", 1.0, 0.3333, 0.4333], ["N", 0.0, 0.5, 0.4196], ["N", 0.1667, 0.8333, 0.4196], ["N", 0.0, 0.0, 0.4196], ["N", 0.1667, 0.3333, 0.4196], ["N", 0.3333, 0.6667, 0.4196], ["N", 0.3333, 0.1667, 0.4196], ["N", 0.5, 0.5, 0.4196], ["N", 0.6667, 0.8333, 0.4196], ["N", 0.5, 0.0, 0.4196], ["N", 0.6667, 0.3333, 0.4196], ["N", 0.8333, 0.6667, 0.4196], ["N", 0.8333, 0.1667, 0.4196], ["Ga", 0.0, 0.5, 0.3778], ["Ga", 0.1667, 0.8333, 0.3778], ["Ga", 0.0, 0.0, 0.3778], ["Ga", 0.1667, 0.3333, 0.3778], ["Ga", 0.3333, 0.6667, 0.3778], ["Ga", 0.3333, 0.1667, 0.3778], ["Ga", 0.5, 0.5, 0.3778], ["Ga", 0.6667, 0.8333, 0.3778], ["Ga", 0.5, 0.0, 0.3778], ["Ga", 0.6667, 0.3333, 0.3778], ["Ga", 0.8333, 0.6667, 0.3778], ["Ga", 0.8333, 0.1667, 0.3778], ["N", 0.1667, 0.6667, 0.3641], ["N", 0.3333, 1.0, 0.3641], ["N", 0.1667, 0.1667, 0.3641], ["N", 0.3333, 0.5, 0.3641], ["N", 0.5, 0.8333, 0.3641], ["N", 0.5, 0.3333, 0.3641], ["N", 0.6667, 0.6667, 0.3641], ["N", 0.8333, 1.0, 0.3641], ["N", 0.6667, 0.1667, 0.3641], ["N", 0.8333, 0.5, 0.3641], ["N", 0.0, 0.8333, 0.3641], ["N", 1.0, 0.3333, 0.3641], ["H", 0.3333, 1.0, 0.3423], ["H", 0.1667, 0.1667, 0.3423], ["H", 0.3333, 0.5, 0.3423], ["H", 0.5, 0.8333, 0.3423], ["H", 0.6667, 0.6667, 0.3423], ["H", 0.6667, 0.1667, 0.3423], ["H", 0.8333, 0.5, 0.3423], ["H", 0.0, 0.8333, 0.3423], ["H", 1.0, 0.3333, 0.3423], ["Ga", 0.999, 0.505, 0.9992], ["Ga", 0.1689, 0.8356, 0.0018], ["Ga", 0.9931, 0.0009, 0.9994], ["Ga", 0.1662, 0.3322, 0.9988], ["Ga", 0.3331, 0.6648, 0.999], ["Ga", 0.3292, 0.1625, 0.9997], ["Ga", 0.4993, 0.5019, 0.9974], ["Ga", 0.665, 0.8338, 0.0065], ["Ga", 0.4946, 0.0038, 0.0021], ["Ga", 0.6747, 0.3321, 0.9978], ["Ga", 0.8296, 0.6619, 0.9994], ["Ga", 0.8241, 0.1686, 0.9991], ["N", 0.1676, 0.6681, 0.0146], ["N", 0.3296, 0.0016, 0.016], ["N", 0.1634, 0.1646, 0.0133], ["N", 0.3319, 0.4977, 0.0131], ["N", 0.4978, 0.835, 0.0136], ["N", 0.5016, 0.333, 0.0104], ["N", 0.6654, 0.6665, 0.014], ["N", 0.8305, 0.0027, 0.0154], ["N", 0.6621, 0.1629, 0.0159], ["N", 0.8332, 0.4995, 0.0145], ["N", 0.9972, 0.8334, 0.0119], ["N", 0.9979, 0.3332, 0.0112], ["Ga", 0.1666, 0.6664, 0.0555], ["Ga", 0.3329, 0.0006, 0.0565], ["Ga", 0.1665, 0.1665, 0.055], ["Ga", 0.3331, 0.4996, 0.0547], ["Ga", 0.4982, 0.8336, 0.0558], ["Ga", 0.501, 0.3333, 0.0537], ["Ga", 0.6665, 0.6649, 0.0558], ["Ga", 0.8342, 0.0019, 0.0564], ["Ga", 0.6667, 0.1667, 0.0561], ["Ga", 0.8334, 0.4992, 0.0553], ["Ga", 0.9993, 0.8332, 0.0546], ["Ga", 0.9998, 0.3336, 0.0542], ["N", 0.0, 0.5, 0.0692], ["N", 0.1667, 0.8333, 0.0692], ["N", 0.0, 0.0, 0.0692], ["N", 0.1667, 0.3333, 0.0692], ["N", 0.3333, 0.6667, 0.0692], ["N", 0.3333, 0.1667, 0.0692], ["N", 0.5, 0.5, 0.0692], ["N", 0.6667, 0.8333, 0.0692], ["N", 0.5, 0.0, 0.0692], ["N", 0.6667, 0.3333, 0.0692], ["N", 0.8333, 0.6667, 0.0692], ["N", 0.8333, 0.1667, 0.0692], ["Ga", 0.0, 0.5, 0.1111], ["Ga", 0.1667, 0.8333, 0.1111], ["Ga", 0.0, 0.0, 0.1111], ["Ga", 0.1667, 0.3333, 0.1111], ["Ga", 0.3333, 0.6667, 0.1111], ["Ga", 0.3333, 0.1667, 0.1111], ["Ga", 0.5, 0.5, 0.1111], ["Ga", 0.6667, 0.8333, 0.1111], ["Ga", 0.5, 0.0, 0.1111], ["Ga", 0.6667, 0.3333, 0.1111], ["Ga", 0.8333, 0.6667, 0.1111], ["Ga", 0.8333, 0.1667, 0.1111], ["N", 0.1667, 0.6667, 0.1247], ["N", 0.3333, 1.0, 0.1247], ["N", 0.1667, 0.1667, 0.1247], ["N", 0.3333, 0.5, 0.1247], ["N", 0.5, 0.8333, 0.1247], ["N", 0.5, 0.3333, 0.1247], ["N", 0.6667, 0.6667, 0.1247], ["N", 0.8333, 1.0, 0.1247], ["N", 0.6667, 0.1667, 0.1247], ["N", 0.8333, 0.5, 0.1247], ["N", 0.0, 0.8333, 0.1247], ["N", 1.0, 0.3333, 0.1247], ["Ga", 0.1667, 0.6667, 0.1666], ["Ga", 0.3333, 1.0, 0.1666], ["Ga", 0.1667, 0.1667, 0.1666], ["Ga", 0.3333, 0.5, 0.1666], ["Ga", 0.5, 0.8333, 0.1666], ["Ga", 0.5, 0.3333, 0.1666], ["Ga", 0.6667, 0.6667, 0.1666], ["Ga", 0.8333, 1.0, 0.1666], ["Ga", 0.6667, 0.1667, 0.1666], ["Ga", 0.8333, 0.5, 0.1666], ["Ga", 0.0, 0.8333, 0.1666], ["Ga", 1.0, 0.3333, 0.1666], ["N", 0.0, 0.5, 0.1803], ["N", 0.1667, 0.8333, 0.1803], ["N", 0.0, 0.0, 0.1803], ["N", 0.1667, 0.3333, 0.1803], ["N", 0.3333, 0.6667, 0.1803], ["N", 0.3333, 0.1667, 0.1803], ["N", 0.5, 0.5, 0.1803], ["N", 0.6667, 0.8333, 0.1803], ["N", 0.5, 0.0, 0.1803], ["N", 0.6667, 0.3333, 0.1803], ["N", 0.8333, 0.6667, 0.1803], ["N", 0.8333, 0.1667, 0.1803], ["Ga", 0.0, 0.5, 0.2221], ["Ga", 0.1667, 0.8333, 0.2221], ["Ga", 0.0, 0.0, 0.2221], ["Ga", 0.1667, 0.3333, 0.2221], ["Ga", 0.3333, 0.6667, 0.2221], ["Ga", 0.3333, 0.1667, 0.2221], ["Ga", 0.5, 0.5, 0.2221], ["Ga", 0.6667, 0.8333, 0.2221], ["Ga", 0.5, 0.0, 0.2221], ["Ga", 0.6667, 0.3333, 0.2221], ["Ga", 0.8333, 0.6667, 0.2221], ["Ga", 0.8333, 0.1667, 0.2221], ["N", 0.1667, 0.6667, 0.2358], ["N", 0.3333, 1.0, 0.2358], ["N", 0.1667, 0.1667, 0.2358], ["N", 0.3333, 0.5, 0.2358], ["N", 0.5, 0.8333, 0.2358], ["N", 0.5, 0.3333, 0.2358], ["N", 0.6667, 0.6667, 0.2358], ["N", 0.8333, 1.0, 0.2358], ["N", 0.6667, 0.1667, 0.2358], ["N", 0.8333, 0.5, 0.2358], ["N", 0.0, 0.8333, 0.2358], ["N", 1.0, 0.3333, 0.2358], ["H", 0.3333, 1.0, 0.2576], ["H", 0.1667, 0.1667, 0.2576], ["H", 0.3333, 0.5, 0.2576], ["H", 0.5, 0.8333, 0.2576], ["H", 0.6667, 0.6667, 0.2576], ["H", 0.6667, 0.1667, 0.2576], ["H", 0.8333, 0.5, 0.2576], ["H", 0.0, 0.8333, 0.2576], ["H", 1.0, 0.3333, 0.2576], ["O", 0.7161, 0.8708, 0.9386], ["O", 0.6657, 0.2172, 0.9096], ["O", 0.1739, 0.9379, 0.694], ["Al", 0.7321, 0.0677, 0.8332], ["Al", 0.1963, 0.0118, 0.6579], ["O", 0.429, 0.3509, 0.9321], ["B", 0.7762, 0.8344, 0.6973], ["O", 0.4311, 0.7046, 0.6792], ["O", 0.8884, 0.2514, 0.6375], ["B", 0.0728, 0.262, 0.8414], ["O", 0.1764, 0.8536, 0.6369], ["O", 0.6371, 0.3208, 0.64], ["O", 0.929, 0.638, 0.7081], ["O", 0.2236, 0.1638, 0.6857], ["O", 0.515, 0.5565, 0.9607], ["O", 0.1748, 0.2504, 0.8262], ["O", 0.4209, 0.0568, 0.8762], ["Al", 0.8624, 0.0969, 0.7253], ["Al", 0.3596, 0.8722, 0.7513], ["B", 0.481, 0.9273, 0.7947], ["B", 0.089, 0.2829, 0.9371], ["B", 0.4239, 0.7225, 0.6507], ["O", 0.7308, 0.4898, 0.6773], ["O", 0.5924, 0.683, 0.7472], ["O", 0.7889, 0.8958, 0.7235], ["O", 0.6862, 0.3621, 0.8581], ["Al", 0.2181, 0.3197, 0.7025], ["O", 0.0188, 0.1809, 0.864], ["B", 0.742, 0.7944, 0.7501], ["Al", 0.7617, 0.3783, 0.8916], ["B", 0.302, 0.4039, 0.7624], ["B", 0.8292, 0.6117, 0.9367], ["O", 0.9445, 0.446, 0.886], ["B", 0.6329, 0.3526, 0.7444], ["O", 0.2723, 0.7185, 0.7299], ["B", 0.6879, 0.3042, 0.8333], ["B", 0.3383, 0.0549, 0.8974], ["O", 0.542, 0.1351, 0.691], ["O", 0.7827, 0.5961, 0.9635], ["B", 0.6539, 0.4418, 0.653], ["B", 0.5431, 0.6103, 0.8409], ["O", 0.7714, 0.081, 0.9623], ["O", 0.7428, 0.2941, 0.9658], ["B", 0.934, 0.3775, 0.8254], ["B", 0.9663, 0.6089, 0.7991], ["Al", 0.0193, 0.821, 0.7724], ["O", 0.2521, 0.1146, 0.8982], ["B", 0.9037, 0.8966, 0.6501], ["O", 0.3584, 0.1319, 0.6404], ["O", 0.3428, 0.9905, 0.9223], ["O", 0.5366, 0.7556, 0.9042], ["O", 0.9512, 0.6129, 0.7703], ["Al", 0.2032, 0.7028, 0.9481], ["O", 0.1601, 0.8424, 0.7491], ["O", 0.3895, 0.4975, 0.7831], ["Al", 0.8272, 0.5662, 0.7418], ["B", 0.8129, 0.9843, 0.9538], ["O", 0.8114, 0.8003, 0.6313], ["O", 0.0448, 0.1926, 0.7196], ["O", 0.5791, 0.5648, 0.9114], ["B", 0.0225, 0.3594, 0.6398], ["B", 0.1997, 0.0667, 0.7072], ["O", 0.9036, 0.0905, 0.7624], ["O", 0.8449, 0.7482, 0.7529], ["O", 0.5128, 0.2473, 0.7539], ["O", 0.6069, 0.2747, 0.8106], ["O", 0.7313, 0.8651, 0.7753], ["O", 0.112, 0.2029, 0.9171], ["O", 0.0354, 0.5662, 0.9619], ["Al", 0.1657, 0.0904, 0.8142], ["Al", 0.5228, 0.5332, 0.7225], ["O", 0.976, 0.7297, 0.8769], ["O", 0.5407, 0.0187, 0.6367], ["O", 0.9446, 0.4999, 0.8156], ["O", 0.7318, 0.1138, 0.7103], ["O", 0.4409, 0.8023, 0.7796], ["Al", 0.0868, 0.1319, 0.7545], ["O", 0.4788, 0.0527, 0.9644], ["O", 0.0033, 0.333, 0.9346], ["Al", 0.0819, 0.0916, 0.8853], ["O", 0.9417, 0.6542, 0.6563], ["O", 0.5039, 0.9865, 0.7307], ["O", 0.0662, 0.9988, 0.7831], ["O", 0.5836, 0.9926, 0.8123], ["O", 0.3116, 0.7066, 0.6357], ["O", 0.0084, 0.7448, 0.8095], ["O", 0.9347, 0.9957, 0.9623], ["Al", 0.4711, 0.1766, 0.7878], ["O", 0.2258, 0.8619, 0.963], ["O", 0.1693, 0.7204, 0.8515], ["B", 0.5922, 0.0781, 0.7111], ["Al", 0.1158, 0.679, 0.6501], ["B", 0.5746, 0.6612, 0.8943], ["Al", 0.2654, 0.2102, 0.9336], ["Al", 0.6522, 0.1396, 0.9449], ["O", 0.5342, 0.7154, 0.6365], ["O", 0.1968, 0.0897, 0.7346], ["O", 0.9548, 0.9238, 0.8923], ["O", 0.1788, 0.301, 0.96], ["O", 0.3417, 0.4201, 0.7344], ["O", 0.0371, 0.9936, 0.64], ["O", 0.3355, 0.6827, 0.9611], ["O", 0.1373, 0.3444, 0.6375], ["B", 0.8695, 0.5947, 0.6806], ["Al", 0.0693, 0.6257, 0.88], ["O", 0.682, 0.0383, 0.8672], ["O", 0.1846, 0.4505, 0.6936], ["O", 0.5839, 0.6916, 0.817], ["O", 0.3411, 0.2066, 0.8023], ["O", 0.6376, 0.4806, 0.7347], ["B", 0.828, 0.9995, 0.7848], ["Al", 0.0838, 0.8122, 0.8451], ["O", 0.5932, 0.5123, 0.6399], ["O", 0.0463, 0.3636, 0.8304], ["O", 0.1309, 0.9862, 0.8434], ["O", 0.2861, 0.1039, 0.9607], ["O", 0.8195, 0.496, 0.922], ["Al", 0.5712, 0.0561, 0.8893], ["Al", 0.5459, 0.6107, 0.6665], ["B", 0.9397, 0.7989, 0.8977], ["O", 0.4462, 0.4681, 0.6883], ["O", 0.7658, 0.3807, 0.7448], ["Al", 0.1352, 0.769, 0.7143], ["O", 0.8744, 0.9172, 0.6773], ["O", 0.6775, 0.7011, 0.6923], ["O", 0.6093, 0.6717, 0.8661], ["O", 0.4032, 0.9881, 0.784], ["Al", 0.9795, 0.4745, 0.9276], ["O", 0.1704, 0.6936, 0.6842], ["Al", 0.5291, 0.6988, 0.7832], ["B", 0.3334, 0.0027, 0.952], ["B", 0.5048, 0.4905, 0.9358], ["O", 0.1862, 0.2929, 0.7717], ["Al", 0.346, 0.3688, 0.8128], ["O", 0.4406, 0.4731, 0.8404], ["Al", 0.5225, 0.1423, 0.6554], ["B", 0.6092, 0.8646, 0.922], ["O", 0.7996, 0.265, 0.8297], ["O", 0.041, 0.4991, 0.6361], ["Al", 0.2682, 0.6242, 0.6996], ["O", 0.8471, 0.0427, 0.8118], ["O", 0.5822, 0.973, 0.922], ["O", 0.8951, 0.7401, 0.9241], ["O", 0.1351, 0.6402, 0.9143]]}, "definitions": "The barrier for holes is the channel's valence edge less the insulator's, and that for electrons is the insulator's conduction edge less the channel's. By our own rule, the glass's valence edge passes over one filled level for every 20 anions, which in oxides usually puts it 0.2 to 0.7 eV under the highest, and with nitrogen can put it further. Its conduction edge passes over up to as many empty levels that are spread over fewer than ten atoms.", "run_times": ["r²SCAN and HSE06 on the channel's crystal (4 atoms): 11 s on 16 vCPUs (Intel Xeon).", "melt, quench and vibrations of the glass with PET-MAD, 6 runs (130 atoms): 977 to 2,703 s each on 4 vCPUs (AMD EPYC, Intel Xeon).", "r²SCAN relaxation of the glass in the DFT code, 6 runs (130 atoms): 220 to 573 s each on 16 vCPUs (AMD EPYC, Intel Xeon).", "levels of the glass in the DFT code, once with HSE06 and twice with dielectric-dependent PBE0, 6 runs (130 atoms): 246 to 554 s each on 16 vCPUs (AMD EPYC, Intel Xeon).", "melt and quench of the insulator on the channel with PET-MAD, 10 runs (312 atoms): 1,243 to 1,884 s each on 16 vCPUs (AMD EPYC).", "r²SCAN relaxation of the stack in the DFT code, 10 runs (402 atoms): 347 to 809 s each on 16 vCPUs (AMD EPYC, Intel Xeon)."]}